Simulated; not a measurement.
{"property": "binding of a point defect to a dislocation", "host": "SiC", "host_structure": "zinc-blende", "dislocation": "perfect screw dislocation", "burgers_vector": "1/2⟨110⟩, 3.08 Å long", "line": "⟨110⟩", "form": "glide set, reconstructed with a double period, which in r²SCAN lies 0.05 eV/Å above the lowest form found", "defect": "W in place of Si", "series": ["Substitutes for Si, and its vacancy, at the perfect screw dislocation (glide set) in 3C-SiC, by defect", "W in place of Si at the dislocations of 3C-SiC, by dislocation"], "definition": "The defect's energy in the perfect crystal less that at its best place found at the core, each over the same cell without it, so that a positive value means attraction. The defect is defined by the atoms added and removed, and may take any shape. The main value has the Fermi level at the middle of each method's own gap, and on each side the charge that HSE06 makes stable there, among those found. The cores' own bands keep their filling.", "cell": "A periodic cell of 576 atoms, 12.3 Å long along the line, has two straight dislocations of opposite sign. Each lies 15 Å from the nearest other, and the cell was strained to cancel its mean stress, except along the line. They were begun undissociated, and the cell is too small for widely split partials. One dislocation takes the defect.", "method": "Plane-wave PAW DFT in our DFT code, at 0 K, with no vibrations or spin–orbit coupling. Every run has a cutoff of 330 eV (the middle of its fade, and below the program's default for many elements) and Gaussian smearing of 0.01 eV. r²SCAN relaxed the structures, at its own lattice. The values in HSE06 and a dielectric-dependent r²SCAN hybrid (15.3% exact exchange, which is 1/ε∞ in r²SCAN) are single points on those. Each supercell's energy follows our DFT code's search for lower electronic states, magnetic ones included. The reference is a perfect supercell of 576 atoms with the same length along the line. Forces are under 0.02 eV/Å, at the k-point (¼, ¼, ¼). Charged cells have Kumagai and Oba's correction, with r²SCAN's static permittivity (a mean of 9.8), and the two cells are aligned by the potential at the atoms farthest from the cores. A charge counts only where our own test finds its carriers bound to the defect, and not spread through the cell or along a core. A carrier that only a hybrid's own relaxation would trap is missed.", "search": "At the core the learned potential PET-MAD made 62 relaxations, from unlike sites and from random leaps. At each charge of the main search another learned potential relaxed 40 starts. DFT relaxed 23 structures: the lowest of those and some sites picked for their strain or bonding, and at other charges its own lowest and some with a bond opened. The perfect crystal was searched likewise, with 4 in DFT.", "known_errors": "This kind of calculation missed its small check against measurements. In Si, r²SCAN binds neutral O 44% and neutral B 90% more strongly than measured, and neutral Au 53% more weakly, though measurements average over sites. A weaker check of sites, mostly against images of nitride alloys, passed with 9 of 10: in eight cases in GaN, AlN and diamond (four from one experiment) r²SCAN puts the solute on the observed side of the core, as its size alone would, and in GaN it picks the dislocation that gathers more Al, but not the one that gathers more Mg. Binding energies in other hosts, and the charge levels, are unchecked. In 15 repeats, a cell with 1.8 times the atoms changed r²SCAN's binding by 0.025 eV (3%) on average, and by up to 0.08 eV (20%) for a charged dopant in GaAs. In 5, a longer line changed it by 0.016 eV (1%) on average. In 29 random cases, two searches from different seeds, one twice as wide and neither with exchanges of atoms, gave main values within 0.05 eV in 25. For a vacancy and an interstitial in SiC they differed by 0.6 and 0.7 eV (19 and 66%). In 6 cases the energy at some charge differed by over 0.1 eV, so the other charges and the levels are less sure. On 67 bindings in 14 semiconductors, r²SCAN in VASP differed by 0.024 eV (2%) on average, and at most by 0.18 eV (43%), for Cu in InP. That leaves out five in which VASP ended in another spin state, and those in which it gave no value. In 58 tests of r²SCAN, PBEsol and RPBE on small cells, these settings gave forces within 0.5% of those at 600 eV with the default cores.", "charge": {"at_the_core": 1, "in_the_perfect_crystal": 1}, "binding_energy_eV": {"r²SCAN": 1.39, "HSE06": 1.35, "dielectric-dependent r²SCAN hybrid": 1.38}, "agreement": "All find attraction. They span 0.04 eV, or 3% of their mean size.", "by_charge": {"+2": {"r²SCAN at the core": "4 C at 1.89–2.09 Å, 0.0 μB", "r²SCAN in the perfect crystal": "4 C at 1.95 Å, 0.0 μB", "binding_eV": {"r²SCAN": 1.16, "HSE06": 1.16}}, "+1": {"r²SCAN at the core": "4 C at 1.99–2.12 Å, 1.0 μB", "r²SCAN in the perfect crystal": "4 C at 1.99 Å, 1.0 μB", "binding_eV": {"r²SCAN": 1.39, "HSE06": 1.35}}, "0": {"r²SCAN at the core": "3 C at 1.87–2.14 Å, 0.0 μB", "r²SCAN in the perfect crystal": "4 C at 2.03 Å, 2.0 μB", "binding_eV": {"r²SCAN": 1.7, "HSE06": 1.69}}, "−2": {"r²SCAN at the core": "leaves electrons in a band", "r²SCAN in the perfect crystal": "leaves electrons in a band"}}, "charge_levels": {"about": "Transitions between the charges that count, in eV above the perfect crystal's valence edge, so with no shallow, hydrogen-like ones. HSE06 has only the charges that r²SCAN makes stable, or nearly so, in or near its gap, at the core or in the crystal. The core's are given only within the window in which the clean core stays neutral, as judged by the clean array's bands and by opening a bond to trap two carriers.", "r²SCAN": {"crystal's_gap": 1.72, "in_the_perfect_crystal": {"+2/+1": 0.81, "+1/0": 1.39}, "window": [0.28, 1.72], "at_the_core": {"+2/+1": 0.58, "+1/0": 1.08}, "binding_eV_with_the_Fermi_level_at_the_window's_ends": [1.16, 1.7]}, "HSE06": {"crystal's_gap": 2.23, "in_the_perfect_crystal": {"+2/+1": 1.1, "+1/0": 1.76}, "window": [0.49, 2.23], "at_the_core": {"+2/+1": 0.9, "+1/0": 1.42}, "binding_eV_with_the_Fermi_level_at_the_window's_ends": [1.16, 1.69]}}, "by_place": {"about": "r²SCAN's binding at each unlike place that it relaxed, with the charge 0 there and in the perfect crystal.", "columns": ["x from the core's middle (Å)", "y", "the clean site's volume (% over the crystal's)", "nearest atoms", "binding (eV)"], "rows": [[-0.5, 0.6, 17.9, "3 C at 1.87–2.14 Å, with 0 μB, for 2 in the crystal", 1.7], [-0.8, 0.2, 18.1, "3 C at 1.87–2.15 Å, with 0 μB, for 2 in the crystal", 1.67], [2.0, 0.4, 9.0, "4 C at 2.02–2.16 Å", 1.63], [1.0, 2.5, 2.7, "4 C at 1.84–2.22 Å, with 0 μB, for 2 in the crystal", 1.01], [-3.4, 0.2, -2.3, "4 C at 1.90–2.18 Å, with 0 μB, for 2 in the crystal", 0.22], [7.5, -7.1, 0.3, "4 C at 2.03 Å", 0.07, "between the dislocations"]]}, "structures_in_r²SCAN": {"about": "Of the main states. Atoms are given in Å from the guest, with z along the line, and at the core y normal to {111}. The crystal's nearest neighbours are 1.89 Å apart. A Löwdin charge depends on its basis, and suits only a comparison of the two places.", "clean_core": {"period_ang": 6.16, "in_6.16_ang_of_line": {"rings_of_3_4_5_or_7_atoms": {"5": 4, "7": 8}, "atoms_without_their_four_usual_neighbours": {"C bonded to 1 C and 3 Si": 2, "Si bonded to 3 C and 1 Si": 2}}, "shortest_and_longest_bonds_ang": {"Si–C": [1.82, 2.04], "C–C": [1.68, 1.68], "Si–Si": [2.52, 2.52]}, "least_and_greatest_bond_angle_deg": [89, 128]}, "at_the_core": {"ang_from_the_core's_middle": 2.0, "clean_site's_Voronoi_volume_percent_over_the_crystal's": 9.0, "clean_site's_neighbours": {"C": 4}, "electron's_potential_energy_at_the_clean_site_over_the_far_atoms'_eV": -0.34, "nearest_atoms": "4 C at 1.99–2.12 Å", "ang_off_its_site": 0.12, "host_atoms_that_moved_over_0.3_bonds": 0, "Lowdin_charge_e": 1.16, "moment_added_to_the_cell_muB": 1.0, "guest's_Hirshfeld_moment_muB": 0.7, "charge_correction_eV": 0.1, "atoms": ["W 0.00 0.00 0.00", "C 0.96 -0.67 1.61", "C -0.03 1.96 0.59", "C 1.10 -0.74 -1.56", "C -1.61 -0.80 -1.12", "Si -2.80 0.14 -0.03", "Si -0.98 2.56 -0.88", "Si 0.13 -0.04 -2.99", "Si 1.03 -2.57 1.27", "Si 1.78 2.54 0.42", "C 0.00 1.84 -2.54", "Si 2.80 0.00 -1.45", "Si -1.66 -2.61 -0.65", "Si 2.77 0.02 1.64", "C -1.55 -0.78 -2.73", "Si 0.14 0.01 3.26", "C -0.76 -3.09 1.04", "Si 1.06 -2.62 -1.82"]}, "in_the_perfect_crystal": {"nearest_atoms": "4 C at 1.99 Å", "ang_off_its_site": 0.0, "host_atoms_that_moved_over_0.3_bonds": 0, "Lowdin_charge_e": 1.16, "moment_added_to_the_cell_muB": 1.0, "guest's_Hirshfeld_moment_muB": 0.67, "charge_correction_eV": 0.11, "atoms": ["W 0.00 0.00 0.00", "C -0.02 1.99 -0.02", "C 0.94 -0.69 1.61", "C -1.88 -0.65 0.02", "C 0.96 -0.66 -1.61", "Si -0.01 0.00 3.12", "Si -0.01 0.01 -3.12", "Si 1.81 2.54 0.00", "Si -1.79 -2.55 0.00", "Si -0.91 2.55 1.57", "Si 2.71 0.00 1.55", "Si -2.70 0.01 -1.57", "Si 0.90 -2.56 -1.55", "Si -2.72 0.01 1.58", "Si -0.92 2.56 -1.59", "Si 0.90 -2.58 1.56", "Si 2.73 0.01 -1.56"]}}, "run_times": ["r²SCAN relaxation of the host alone in the dipole's cell, with a search for lower electronic states, in our DFT code (576 atoms): 334 s on 16 vCPUs (AMD EPYC).", "a search of a defect's sites and shapes, with the learned potential PET-MAD, 2 runs (576 atoms): 337 to 379 s each on 16 vCPUs (AMD EPYC).", "r²SCAN relaxation of the defect in the dipole's cell, with a search for lower electronic states, in our DFT code, 23 runs (576 atoms): 27 to 116 s each on one H100.", "relaxations with a learned potential, and not DFT, 8 runs (576 atoms): 3 to 13 s each on one shared H100.", "r²SCAN relaxation of the host after the guest has left, in the dipole's cell, with a search for lower electronic states, in our DFT code (576 atoms): 19 s on one H100.", "HSE06 single point of the defect in the dipole's cell, with a search for lower electronic states, in our DFT code, 3 runs (576 atoms): 35 to 54 s each on one H100.", "HSE06 single point of the host alone in the dipole's cell, with a search for lower electronic states, in our DFT code (576 atoms): 31 s on one H100.", "r²SCAN relaxation of carriers that the clean core traps, in the dipole's cell, with a search for lower electronic states, in our DFT code, 4 runs (576 atoms): 308 to 1,838 s each on 16 vCPUs (AMD EPYC).", "HSE06 single point of carriers that the clean core traps, in the dipole's cell, with a search for lower electronic states, in our DFT code (576 atoms): 28 s on one H200.", "HSE06 single point of carriers that the clean core traps, in the dipole's cell, with a search for lower electronic states, in our DFT code (576 atoms): 31 s on one H100.", "dielectric-dependent r²SCAN hybrid single point of the defect in the dipole's cell, with a search for lower electronic states, in our DFT code (576 atoms): 76 s on one H100.", "dielectric-dependent r²SCAN hybrid single point of the host alone in the dipole's cell, with a search for lower electronic states, in our DFT code (576 atoms): 40 s on one H200.", "r²SCAN relaxation of the host alone in the perfect supercell, with a search for lower electronic states, in our DFT code (576 atoms): 245 s on 16 vCPUs (AMD EPYC).", "r²SCAN relaxation of the defect in the perfect supercell, with a search for lower electronic states, in our DFT code, 4 runs (576 atoms): 22 to 106 s each on one H100.", "HSE06 single point of the defect in the perfect supercell, with a search for lower electronic states, in our DFT code, 3 runs (576 atoms): 34 to 95 s each on one H100.", "HSE06 single point of the host alone in the perfect supercell, with a search for lower electronic states, in our DFT code (576 atoms): 29 s on one H200.", "dielectric-dependent r²SCAN hybrid single point of the defect in the perfect supercell, with a search for lower electronic states, in our DFT code (576 atoms): 100 s on one H100.", "dielectric-dependent r²SCAN hybrid single point of the host alone in the perfect supercell, with a search for lower electronic states, in our DFT code (576 atoms): 36 s on one H200."]}